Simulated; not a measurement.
{"formula": "Li5NBr2", "space_group": "Immm", "property": "dielectric response", "method": {"name": "r²SCAN perturbation theory, at 0 K", "program": "dft", "known_error": "In our tests against measurements, in r²SCAN, electronic permittivities of main-group and closed-shell compounds were typically 4% too high (65 crystals), and static ones under 20 were 4% off (85, mostly measured at room temperature)."}, "notes": ["The indices and the reflectance, at normal incidence, hold well below the gap and above the vibrations, and the polarisability is by Clausius and Mossotti's relation. A single permittivity is a mean over directions, and the single index and the reflectance follow from the mean electronic permittivity. The principal indices are listed lowest first, and the birefringence is their spread.", "Tensors have x along a and y in the plane of a and b, and a Born tensor is that of the atom at its site's listed position, with a row for each direction of the field. An element's sites are numbered in the structure's order.", "The listed frequencies are harmonic, at Γ and transverse, with each degenerate set given once. Stability away from Γ wasn't calculated.", "The remaining notes are on the crystal's structure and ground state.", "The gap in r²SCAN is typically 20 to 30% too narrow, by our tests."], "structure": {"cell": {"a": 3.891, "b": 6.02, "c": 11.733}, "sites": [["Li", "2a", 0, 0, 0], ["Li", "8l", 0, 0.2836, 0.3807], ["N", "2b", 0, 0.5, 0.5], ["Br", "4j", 0.5, 0, 0.3259]], "relaxed_in": "r²SCAN", "starting_structure": "a calculated one from the Materials Project"}, "values": {"static_permittivity": 7.66, "electronic_permittivity": 3.45, "ionic_permittivity": 4.21, "refractive_index": 1.86, "principal_refractive_indices": [1.846, 1.853, 1.874], "birefringence": 0.028, "reflectance_below_the_gap": 0.09, "electronic_polarisability_Å3_per_formula_unit": 14.7, "static_permittivity_tensor": [[7.35, 0, 0], [0, 8.61, 0], [0, 0, 7.03]], "electronic_permittivity_tensor": [[3.43, 0, 0], [0, 3.51, 0], [0, 0, 3.41]], "born_charges_e": [{"site": "Li1", "mean": 0.8, "tensor": [[0.98, 0, 0], [0, 0.77, 0], [0, 0, 0.65]]}, {"site": "Li2", "mean": 0.97, "tensor": [[0.94, 0, 0], [0, 1.01, 0.08], [0, 0.13, 0.97]]}, {"site": "N", "mean": -2.25, "tensor": [[-2.29, 0, 0], [0, -2.16, 0], [0, 0, -2.31]]}, {"site": "Br", "mean": -1.22, "tensor": [[-1.23, 0, 0], [0, -1.32, 0], [0, 0, -1.11]]}], "infrared_active_frequencies_cm-1": [131, 139, 147, 221, 309, 371, 399, 457, 584, 614, 655], "permittivity_that_each_adds": [1.16, 0.67, 0.86, 0.23, 0.05, 0.55, 0.06, 0.08, 0.25, 0.22, 0.09], "other_optical_frequencies_cm-1": [82, 92, 100, 149, 240, 263, 269, 352, 462, 563], "highest_polar_longitudinal_frequency_cm-1": 687}, "ground_state": {"method": "r²SCAN", "program": "dft", "energy_above_hull_meV_per_atom": 0, "magnetic_order": "none"}, "notes_on_the_results": {"notes": ["Of the 4.21 that the ions add to the mean permittivity, 1.16 comes from the vibration at 131 cm⁻¹ (kinetic energy 59% Li, 21% Br and 19% N), 0.86 from that at 147 cm⁻¹ (59% Li, 23% Br and 18% N) and 0.67 from that at 139 cm⁻¹ (48% Li, 28% N and 23% Br). The polar vibrations' mean frequency, weighted by what each adds and taken over inverse squares, is 166 cm⁻¹.", "The lowest optical vibration's kinetic energy is 99% Br, and the highest one's 75% Li and 25% N.", "The structure's symmetry forbids piezoelectricity.", "The remaining notes are on the crystal's structure and ground state.", "An estimate puts this formula's other structure higher. It rests on a stored DFT result in the DFT code's r²SCAN+rVV10, shifted by a fit to the scale of the DFT code's r²SCAN. Only the shift depends on a structure that a learned potential relaxed."]}, "run_times": {"this_property": ["r²SCAN DFPT Γ-point phonons, permittivity and Born charges with their ground state (8 atoms, 120 k-points, further k-points of its own for the field's response): 12 s on 16 vCPUs (Intel Xeon)."]}}